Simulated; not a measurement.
{"formula": "PbUO4", "space_group": "Pbcm", "property": "point defect", "of": {"defect": "Bi on Pb's site"}, "method": {"name": "HSE06 supercell at one k-point, with the atoms held where r²SCAN left them after a search in PBEsol, and corrected for its size", "program": "VASP 6.6.1, with our DFT code for the band gap and the permittivities, and pydefect 0.10.1 for the correction"}, "notes": ["Charges from +1 to −1 were calculated, in a supercell of 48 atoms whose images lie 9.7 Å apart. There, at one mean-value k-point, away from Γ, VASP relaxed 15 defect structures with PBEsol, and then, with r²SCAN, the best at each charge that the defect held. A relaxation stops, often at its first step in the second functional, once it is predicted to gain under 4 meV more in the first or 8 meV in the second, and that gain is counted. One that runs out of steps may have up to 50 meV left. The size correction (after Kumagai and Oba) uses a static permittivity of 24 to 52 by axis.", "Each charge's spin was chosen at a k-point that splits degenerate levels, and in PBEsol unless another came close there, so a higher one may be the true one. Only the nearest neighbours are listed, so longer bonds may be left out.", "In such a compound of Pb, HSE06's gap may be too wide as well as too narrow, and the levels' depths err with it.", "The remaining notes are on the crystal's structure and ground state.", "Where empty 5f levels set the gap, that in r²SCAN can be far narrower than a hybrid functional's, and we haven't tested it against measurement.", "With spin–orbit coupling a gap in r²SCAN is usually too narrow, so it needn't be nearer the real one than the gap without."], "caution": "Some of these results are doubtful; see the notes after them.", "structure": {"cell": {"a": 5.586, "b": 7.98, "c": 8.248}, "sites": [["Pb", "4d", 0.4947, 0.2049, 0.25], ["U", "4a", 0, 0, 0], ["O", "4c", 0.8425, 0.25, 0], ["O", "4d", 0.1357, 0.0395, 0.25], ["O", "8e", 0.2963, 0.0863, 0.5782]], "relaxed_in": "r²SCAN", "starting_structure": "a calculated one from the Materials Project"}, "values": {"host_band_gap_eV": 3.14, "stable_charges": null, "transition_levels": [{"charges": "+1/-1", "above_valence_band_eV": null, "below_conduction_band_eV": null}]}, "ground_state": {"method": "r²SCAN", "program": "our DFT code", "energy_above_hull_meV_per_atom": 0, "magnetic_order": "none"}, "notes_on_the_results": {"notes": ["VASP then ran HSE06 on three of the defect's structures and on the perfect cell, with the atoms held. Those are the states that were stable in r²SCAN or might become so, and the hybrid hasn't tested any other charge. The valence-band top is the perfect cell's highest level, moved by r²SCAN's step from its k-point to the true top, and the gap of 3.1 eV is HSE06's by our DFT code. These values leave out spin–orbit coupling, which narrows the ground state's gap by 0.31 eV.", "The study in r²SCAN has these doubts. At a charge of −1, but for the move of the conduction-band bottom to HSE06's, electrons are bound hardly more deeply than in the perfect crystal, if at all, and may lie on the host. So that charge isn't counted. Whether a charge more negative than 0 is stable isn't known, since that turns on an energy that this method can't give. The hybrid ran only on its structures, so a level beside a charge of −1 isn't settled here either.", "As the Fermi level rises through the gap, the defect's charge seems to go from +1 to −1. (+1/−1) isn't settled, and came out 1.77 eV above the valence-band top and 1.37 eV below the conduction-band bottom. It takes more than one electron at once, but there the charge 0 lies 0.01 eV higher, so near that a negative U isn't shown.", "Counting from the valence-band top, the study from r²SCAN's energies, in the same gap, has (+1/0) at 1.81 eV; (0/−1) at 1.84 eV. Not all of that study's levels are settled.", "At a charge of +1, it has 5 O at 2.22 to 2.57 Å, where Pb had 5 O at 2.40 to 2.86 Å (of which 2 O are now 2.73 to 3.35 Å away), and lies 0.5 Å off the site. At a charge of −1, with two unpaired electrons and 89% of the atoms' spin on two U, it has 5 O at 2.14 to 2.89 Å, where Pb had 5 O at 2.40 to 2.86 Å.", "Spin–orbit coupling is left out, and could move a level in the 6p shell of Bi by half an eV or more, though hardly one in its 6s shell. Much of the conduction-band bottom lies on U, whose 5f levels r²SCAN misplaces, so the defect's levels are less sure than usual."], "on_the_method": {"known_error": "Twenty donors' levels were 0.13 eV from measured ones on average, but the eight deeper than 0.1 eV were 0.3 off and the worst 1.2."}}, "run_times": {"this_property": ["Our DFT code, r²SCAN single point (24 atoms, 24 k-points): 27 s on 4 vCPUs (AMD EPYC).", "Our DFT code, HSE06 single point (24 atoms, 36 k-points): 97 s on 16 vCPUs (AMD EPYC).", "Our DFT code, r²SCAN single point with band energies (24 atoms, 54 k-points, bands at 4 k-points): 12 s on 4 vCPUs (AMD EPYC).", "Our DFT code, r²SCAN DFPT Γ-point phonons, permittivity and Born charges with their ground state (24 atoms, 48 k-points, 192-point k-mesh for the field's response in a reduced basis): 17 min on 16 vCPUs (AMD EPYC).", "pydefect, finite-size charge corrections, 15 runs: 2 to 3 s each on 4 vCPUs, summing to 35 s.", "Its runs, timed or not, include those on the perfect crystal, and the semilocal search for the defect's structures."]}}